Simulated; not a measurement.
{"formula": "Ca2Ga2O2Se3", "space_group": "P-3m1", "property": "phonon spectrum", "method": {"name": "harmonic phonons by finite displacements in r²SCAN+rVV10", "program": "The DFT code for the forces and phonopy 4.13 for the interpolation, with our own scripts for the force constants and sums", "known_error": "In our tests of r²SCAN on insulators without moments, the highest optical frequency at Γ, without any longitudinal shift, was typically 1.3% from the measured one (91 crystals) and the entropy at 298 K 1.2% (62), with nine in ten within about 6 and 4%, but one soft polar mode was 30% too low."}, "notes": ["The force constants are from frozen waves at 4 distinct wavevectors, on a superlattice that is at least 7 Å across. The softest waves were calculated again with more k-points.", "The band gap in r²SCAN+rVV10 is too small for Born charges, so the LO–TO splitting is left out near Γ, and the top of each band of modes may be too low. So may the highest frequency, and any gap between the bands may be too wide or not be real.", "The sums over the modes are given whether or not the crystal survives to each temperature, and leave out anharmonicity and thermal expansion.", "An instability between the calculated wavevectors could be missed, as could a weak one to a uniform strain.", "The Debye temperature is that of a Debye spectrum with the same mean frequency, and can lie far from the usual one, which rests on the sound waves.", "The dispersion's lines are in the reciprocal axes of the conventional cell, and run from Γ up to the wave that doubles the primitive cell. A point with * is interpolated, which is least sure for the lowest branches, and can make a real mode imaginary. On a superlattice under 10 Å across, a low mode with * can be off by half or more, as one was in our test of HfVGe. Without the LO–TO splitting, its longitudinal modes may be too low at ζ = 0, and any interpolated point is less sure."], "caution": "Some of these results are doubtful; see the notes after them.", "values": {"has_imaginary_modes": false, "highest_frequency_cm-1": 759, "optical_frequencies_at_gamma_cm-1": [41, 41, 68, 68, 74, 126, 136, 136, 177, 177, 205, 205, 205, 205, 220, 229, 256, 256, 258, 258, 286, 289, 719, 756], "frequencies_at_zone_boundary_cm-1": {"A": [15, 15, 28, 37, 37, 64, 69, 69, 131, 136, 136, 177, 177, 205, 205, 205, 205, 218, 235, 256, 256, 258, 258, 287, 307, 752, 756], "L": [79, 82, 89, 99, 104, 110, 121, 143, 151, 173, 185, 196, 201, 202, 218, 227, 228, 232, 238, 257, 257, 265, 278, 318, 331, 693, 695], "M": [80, 81, 91, 98, 102, 110, 123, 143, 151, 173, 185, 196, 200, 203, 218, 226, 228, 235, 236, 256, 258, 264, 278, 322, 328, 693, 695]}, "dispersion_cm-1": {"(ζ, 0, 0)": {"ζ = 0": [0, 0, 0, 41, 41, 68, 68, 74, 126, 136, 136, 177, 177, 205, 205, 205, 205, 220, 229, 256, 256, 258, 258, 286, 289, 719, 756], "ζ = 1/4*": [59, 63, 64, 65, 84, 96, 104, 131, 134, 149, 185, 191, 202, 204, 211, 214, 221, 230, 232, 255, 258, 259, 262, 292, 297, 705, 727], "ζ = 1/2": [80, 81, 91, 98, 102, 110, 123, 143, 151, 173, 185, 196, 200, 203, 218, 226, 228, 235, 236, 256, 258, 264, 278, 322, 328, 693, 695]}, "(ζ, ζ, 0)": {"ζ = 0": [0, 0, 0, 41, 41, 68, 68, 74, 126, 136, 136, 177, 177, 205, 205, 205, 205, 220, 229, 256, 256, 258, 258, 286, 289, 719, 756], "ζ = 1/3*": [80, 80, 107, 107, 131, 132, 132, 136, 141, 191, 191, 217, 217, 221, 221, 224, 224, 227, 243, 254, 254, 293, 293, 294, 294, 689, 689], "ζ = 1/2": [80, 81, 91, 98, 102, 110, 123, 143, 151, 173, 185, 196, 200, 203, 218, 226, 228, 235, 236, 256, 258, 264, 278, 322, 328, 693, 695]}, "(0, 0, ζ)": {"ζ = 0": [0, 0, 0, 41, 41, 68, 68, 74, 126, 136, 136, 177, 177, 205, 205, 205, 205, 220, 229, 256, 256, 258, 258, 286, 289, 719, 756], "ζ = 1/4*": [10, 10, 19, 39, 39, 68, 68, 69, 129, 136, 136, 177, 177, 205, 205, 205, 205, 218, 233, 256, 256, 258, 258, 286, 299, 733, 759], "ζ = 1/2": [15, 15, 28, 37, 37, 64, 69, 69, 131, 136, 136, 177, 177, 205, 205, 205, 205, 218, 235, 256, 256, 258, 258, 287, 307, 752, 756]}}, "density_of_states": {"bin_width_cm-1": 40, "percent_of_modes": [1, 8, 15, 11, 8, 27, 15, 7, 1, 0, 0, 0, 0, 0, 0, 0, 0, 6, 2]}, "mean_frequency_cm-1": 224, "mean_frequency_by_element_cm-1": {"Ca": 201, "Ga": 194, "O": 385, "Se": 152}, "debye_temperature_of_the_mean_frequency_K": 429, "widest_gap_cm-1": 355, "branch_groups": [{"branches": 25, "range_cm-1": [0, 331], "kinetic_energy_percent": {"Se": 36, "Ca": 24, "Ga": 23, "O": 17}}, {"branches": 2, "range_cm-1": [686, 759], "kinetic_energy_percent": {"O": 85, "Ga": 15}}], "zero_point_energy_meV_per_atom": 41.6, "vibrational_free_energy_meV_per_atom": {"50 K": 41, "100 K": 38, "200 K": 22, "298 K": -3, "600 K": -123, "1000 K": -340}, "vibrational_entropy_J_per_K_mol_atoms": {"50 K": 2.7, "100 K": 9.1, "200 K": 20.8, "298 K": 29.3, "600 K": 45.6, "1000 K": 58.0}, "isochoric_heat_capacity_J_per_K_mol_atoms": {"50 K": 5.5, "100 K": 13.3, "200 K": 20.0, "298 K": 22.2, "600 K": 24.1, "1000 K": 24.6}, "isochoric_specific_heat_at_298_K_J_per_g_K": 0.409, "mean_on_site_force_constant_N_per_m": {"Ca": 104, "Ga": 232, "O": 181, "Se": 126}, "rms_displacement_along_one_axis_at_298_K_Å": {"Ca": 0.094, "Ga": 0.098, "O": 0.104, "Se": 0.096}, "rms_displacement_along_one_axis_at_0_K_Å": {"Ca": 0.049, "Ga": 0.043, "O": 0.062, "Se": 0.042}, "rms_displacement_by_axis_at_298_K_Å": {"Ca": {"c": 0.104, "perpendicular to c": 0.088}, "Ga": {"c": 0.1, "perpendicular to c": 0.097}, "O": {"c": 0.1, "perpendicular to c": 0.106}, "Se": {"c": 0.104, "perpendicular to c": 0.091}}}, "structure": {"cell": {"a": 3.812, "c": 14.807}, "sites": [["Ca", "2d", "1/3", "2/3", 0.1233], ["Ga", "2d", "1/3", "2/3", 0.6859], ["O", "2d", "1/3", "2/3", 0.8057], ["Se", "1a", 0, 0, 0], ["Se", "2d", "1/3", "2/3", 0.3881]], "relaxed_in": "r²SCAN+rVV10", "starting_structure": "a calculated one, made by putting other elements into a structure from the Materials Project or the Crystallography Open Database and relaxing it with the learned potential PET-OMat"}, "ground_state": {"method": "r²SCAN+rVV10", "program": "dft", "energy_above_hull_meV_per_atom": 70, "magnetic_order": "none"}, "notes_on_the_results": {"notes": ["With so small a gap the electrons are smeared by 0.15 eV, as a metal's are, which can put some of them across it.", "The zone's boundary is listed only where a wave doubles the cell. The softest mode there has 48% of its kinetic energy on Se, 27% on Ga and 18% on Ca, and moves the atoms mostly perpendicular to c.", "The displacements are rough, since they rest on long waves that slide layers, chains or molecules past one another.", "The remaining notes are on the crystal's structure and ground state.", "In r²SCAN+rVV10, a gap as narrow as this crystal's is often half the real one, or less."]}, "run_times": {"this_property": ["r²SCAN+rVV10 single point (9 atoms, 576 k-points): 43 s on 4 vCPUs (Intel Xeon).", "r²SCAN+rVV10 single point, 41 runs: from 12 s (9 atoms, 1,024 k-points) to 1.8 min (18 atoms, 512 k-points) on 16 vCPUs, summing to 31 min.", "phonopy, phonon spectrum and thermal properties from given force constants (9 atoms): 3 s on 4 vCPUs (AMD EPYC).", "phonopy, phonon density of states from given force constants (9 atoms): 2 s on 4 vCPUs (AMD EPYC).", "phonopy, phonon dispersion from given force constants (9 atoms): 2 s on 4 vCPUs (AMD EPYC).", "Together these used 8.3 vCPU-hours."]}}